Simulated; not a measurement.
{"formula": "MnTiO4", "space_group": "P2_1/c", "property": "surface energy and band edges", "of": {"face": "(1 1 -1)", "termination": "O, with MnTiO2 at 1.24 Å beneath it as cut"}, "method": {"name": "r²SCAN+U (U = 1.7 eV on Mn and 1.4 eV on Ti) on a slab, with HSE06 for the band edges that are marked so", "program": "dft", "known_error": "Magnets with a gap are untested, and on ten faces of other crystals ionisation energies were on average 0.8 eV too low in r²SCAN and 0.4 eV off in HSE06, and up to 1.7 and 1.1 too low. No slab in those tests had a U."}, "notes": ["The slab was started in the crystal's magnetic order, and no other was tried at the face.", "The band edges are the crystal's own, and leave out the face's states in the gap.", "The moments are sizes, for each element's outermost atoms, however deep those lie. Each is within a sphere whose radius is about 0.4 of its atom's shortest bond, so a change in that bond at the face changes the value by that alone.", "The cut breaks 5.4 Mn–O (1.92 Å) and 5.4 Ti–O (1.96 Å) bonds per nm², for the two new faces together.", "With a U, the d or f electrons at a face may have several states, and no other was sought.", "The slab is bare and stoichiometric. A learned potential (PET-OMat) chose its cut and starting positions, from which r²SCAN+U relaxed it, with its middle held. A reconstruction may have been missed.", "The remaining notes are on the crystal's structure and ground state.", "In our tests on oxides, the gap in r²SCAN with a U missed measured ones by 0.5 eV on average, and was about as often too wide as too narrow.", "r²SCAN+U can choose the wrong magnetic order, or give one to a crystal that really has none."], "caution": "Some of these results are doubtful; see the notes after them.", "values": {"surface_energy_J_per_m2": 1.05, "ionisation_energy_eV": 7.64, "electron_affinity_eV": 6.28, "ionisation_energy_hse06_eV": 8.5, "electron_affinity_hse06_eV": 6.11, "gap_at_face_eV": 0.83, "empty_surface_states_below_conduction_bottom_eV": 0.54, "tensile_surface_stress_averaged_over_directions_N_per_m": 1.2, "outer_atoms_move_out_from_slab_middle_A": {"O": -0.01}, "moment_within_spheres_of_topmost_atoms_μB": {"Mn": 2.5}, "their_moment_within_spheres_in_the_crystal_μB": {"Mn": 2.55}}, "structure": {"cell": {"a": 5.368, "b": 4.506, "c": 5.353, "beta": 113.8}, "sites": [["Mn", "2a", 0, 0, 0], ["Ti", "2d", 0.5, 0, 0.5], ["O", "4e", 0.1473, 0.2012, 0.3433], ["O", "4e", 0.3423, 0.6856, 0.6452]], "relaxed_in": "r²SCAN+U (U = 1.7 eV on Mn and 1.4 eV on Ti)", "starting_structure": "a calculated one from the Alexandria database", "slab": {"atoms": 144, "thickness_A": 19.1, "surface_cell": {"a": 7.0, "b": 10.86, "gamma": 101.3}}}, "ground_state": {"method": "r²SCAN+U", "program": "dft", "energy_above_hull_meV_per_atom": 18, "magnetic_order": "antiferromagnetic"}, "notes_on_the_results": {"notes": ["The surface energy isn't converged with thickness, or else the two slabs' spins or orbitals are in different states: a thinner slab gives 0.96 J/m².", "The surface stress isn't converged with thickness: a thinner slab gives 1.6 N/m."]}, "run_times": {"this_property": ["The learned potential PET-OMat, first guess at the structure, which DFT may not use (24 atoms): 11 s on 4 vCPUs (AMD EPYC).", "The learned potential PET-OMat, screening and relaxations of candidate slabs, 4 runs: from 1.7 min (at most 96 atoms, 1 face) to 6.9 min (at most 200 atoms, 3 faces) on 16 vCPUs (AMD EPYC), summing to 17 min.", "r²SCAN+U relaxation in a fixed cell, 6 runs (spin-polarised, cell with vacuum): from 71 s (72 atoms, 6 k-points, 7 steps) to 3.6 min (120 atoms, 8 k-points, 8 steps) on 16 vCPUs (AMD EPYC), summing to 15 min.", "r²SCAN+U single point, 13 runs (spin-polarised): from 10 s (24 atoms, 72 k-points) to 3.9 min (144 atoms, 15 k-points, cell with vacuum) on 16 vCPUs (AMD EPYC), summing to 16 min.", "r²SCAN+U single point with band energies, 3 runs (spin-polarised, cell with vacuum): from 4.7 min (120 atoms, 10 k-points, bands at 18 k-points) to 7.0 min (144 atoms, 15 k-points, bands at 17 k-points) on 16 vCPUs (AMD EPYC), summing to 18 min.", "r²SCAN+U single point with band energies (24 atoms, 32 k-points, bands at 1 k-point, spin-polarised): 16 s on 4 vCPUs (AMD EPYC).", "HSE06 single point with band energies (24 atoms, 32 k-points, bands at 2 k-points, spin-polarised): 40 s on 16 vCPUs (AMD EPYC).", "HSE06 single point, 3 runs (6 k-points, spin-polarised, cell with vacuum): from 4.9 min (72 atoms) to 12 min (96 atoms) on 16 vCPUs (AMD EPYC), summing to 23 min.", "Together these used 24 vCPU-hours.", "These runs were for 3 cuts of its faces together."]}}